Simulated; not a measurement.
{"material": "amorphous Si₈₄B₁₆ oxide", "family": "silicate glasses and oxynitrides", "design": {"base": "Si", "second": "B", "second_percent": 16, "third": null, "third_percent": 0, "fourth": null, "fourth_percent": 0, "nitrogen": 0}, "nominal_atomic_percent": {"B": 5.48, "O": 65.75, "Si": 28.77}, "method": "The learned potential PET-MAD-S 1.6 cooled 6 melts of about 101 atoms (starting temperature 4500 K) at 120 K/ps, with its pressure corrected to DFT's, to 45% of their starting temperature, and then to 300 K in a few ps. r²SCAN+rVV10 then relaxed each glass's atoms and volume at 0 K. Springs kept the hot anions from pairing. So fast a quench leaves more disorder than a real glass has, and the composition may really crystallise or unmix. VASP then calculated the cells in r²SCAN+rVV10 at one k-point, without spin. A cell counts as relaxed if no force is over 0.15 eV/Å. A learned potential proposes how the ions follow a strain or a field, and directions in which it slides are pinned. That can leave one cell's modulus a fifth too high. The moduli are Voigt's averages, an upper bound. Neighbours are counted within 1.32 times the cation's usual distance to its three nearest anions, and their means are over the cations. The mean bond length averages each kind of bond's median. The formation energy is from the elements' crystals and molecules, whose runs had their own cutoff and k-meshes, with no correction. The electrons' responses are plain r²SCAN's. The spectrum is of independent electrons on a finer mesh, with the empty bands raised by HSE06's shift. Tauc's line is fitted where α is 30,000 to 200,000 per cm, and no gap is given where it ends well below the cells' lowest transitions. The index is at 633 nm, from ε∞ in a finite field, with that spectrum's dispersion.", "check_against_measurements": {"summary": "Against measurements on dense films and bulk glasses of oxides and oxynitrides, this method's mean error, and its root-mean-square error in a change, were: density 1% low and 5% (45 cases); Young's modulus 18% low and 21% (29 cases); index 1% high and 3% (34 cases); dielectric constant κ 3% low and 37% (76 cases); Tauc gap 13% low and 23% (31 cases, and 1 with no value). Over amorphous materials of all sorts, they were 1% high and 2% for 50 bond lengths, and 1% high and 13% for 53 coordination numbers. No formation energy or thermal conductivity was compared.", "properties": {"density": {"bar": "met", "least_change_taken_as_resolved": "12%"}, "Young's modulus": {"bar": "missed, with an error in a change of 21% (23% among films), against a bar of 11% and 64% for predicting no change", "least_change_taken_as_resolved": "26%"}, "refractive index": {"bar": "missed, with an error in a change of 4.1% among films, against a bar of 3.5% and 19% for predicting no change", "least_change_taken_as_resolved": "7%"}, "dielectric constant κ": {"bar": "missed, with an error in a change of 37% (45% among films), against a bar of 15% and 90% for predicting no change", "least_change_taken_as_resolved": "57%"}, "Tauc gap": {"bar": "missed, with an error in a change of 23%, against a bar of 9% and 39% for predicting no change", "least_change_taken_as_resolved": "26%"}, "mean bond length": {"bar": "missed, with an error in a change of 2.7% among films, against a bar of 2% and 22% for predicting no change", "least_change_taken_as_resolved": "4%"}, "mean coordination number": {"bar": "missed, with an error in a change of 13% (15% among films), against a bar of 10% and 69% for predicting no change", "least_change_taken_as_resolved": "17%"}}}, "density_g_per_cm3": {"mean": 2.142, "standard_error": 0.031, "cells": 6}, "youngs_modulus_gpa": {"mean": 55.685, "standard_error": 2.636, "cells": 6}, "refractive_index": {"mean": 1.454, "standard_error": 0.007, "cells": 4}, "static_dielectric_constant": {"mean": 3.636, "standard_error": 0.058, "cells": 4}, "tauc_gap_ev": {"mean": 8.497, "standard_error": 0.058, "cells": 4}, "mean_coordination": {"mean": 3.826, "standard_error": 0.006, "cells": 6}, "mean_bond_length_angstrom": {"mean": 1.587, "standard_error": 0.002, "cells": 6}, "formation_energy_ev_per_atom": {"mean": -2.908, "standard_error": 0.006, "cells": 6}, "reuss_lower_bound_on_youngs_modulus_gpa": 47.856, "neighbours": {"B": {"O": {"number": 2.971, "median_distance_angstrom": 1.369}}, "O": {"B": {"number": 0.254, "median_distance_angstrom": 1.369}, "Si": {"number": 1.741, "median_distance_angstrom": 1.619}}, "Si": {"O": {"number": 3.994, "median_distance_angstrom": 1.619}}}, "spectrum": {"note": "Near and below the gap it includes the defect states that so fast a quench leaves.", "photon_energy_ev": [7.5, 8.0, 8.5, 9.0, 9.5, 10.0, 10.5, 11.0, 11.5], "epsilon_2": [0.002, 0.011, 0.043, 0.132, 0.446, 0.936, 1.194, 1.518, 1.869]}, "notes_on_the_results": {"remarks": ["HSE06's highest filled and lowest empty levels at Γ, which may be a defect's, lie 7.42, 7.45, 7.33, 7.40 eV apart in the cells. It puts the six levels on each side of the gap 1.15 eV further apart, on average, than r²SCAN does.", "Tauc's line is fitted to the cells' mean r²SCAN spectrum of independent electrons, raised by that much, where α is 30,000 to 200,000 cm⁻¹. α first reaches 10,000 cm⁻¹ at 8.45 eV and 100,000 cm⁻¹ at 9.45 eV.", "The cells' own indices are 1.446, 1.471, 1.458, 1.439, and those cells' mean density is 2.140 g/cm³."]}, "run_times": ["melt and quench on the learned potential PET-MAD-S 1.6, 6 runs (97 to 102 atoms): 2,787 to 5,733 s each on 4 vCPUs (AMD EPYC, Intel Xeon).", "r²SCAN+rVV10 relaxation in VASP, 6 runs (97 to 102 atoms): 210 to 390 s each on 16 vCPUs (AMD EPYC, Intel Xeon).", "r²SCAN response to a field in VASP, 4 runs (97 to 102 atoms): 854 to 2,209 s each on 16 vCPUs (AMD EPYC, Intel Xeon).", "r²SCAN response to a field in VASP (again, by damped steps, as the Born charges had missed their sum rule), 3 runs (97 to 102 atoms): 1,022 to 3,538 s each on 16 vCPUs (AMD EPYC, Intel Xeon).", "r²SCAN+rVV10 force constants in VASP, 4 runs (97 to 102 atoms): 629 to 827 s each on 16 vCPUs (AMD EPYC, Intel Xeon).", "r²SCAN+rVV10 elastic constants in VASP, 6 runs (97 to 102 atoms): 660 to 965 s each on 16 vCPUs (AMD EPYC, Intel Xeon).", "HSE06 levels in VASP, 4 runs (97 to 102 atoms): 113 to 166 s each on 16 vCPUs (AMD EPYC, Intel Xeon).", "r²SCAN optical spectrum in VASP, 4 runs (97 to 102 atoms): 359 to 608 s each on 16 vCPUs (AMD EPYC, Intel Xeon)."]}